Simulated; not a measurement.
{"formula": "ScNi15Zn4", "space_group": "P4/mmm", "property": "Bader charges", "method": {"name": "r²SCAN, with Bader's analysis of the density", "program": "our DFT code", "known_error": "In our tests on over 100 crystals, our DFT code's and VASP's mean charges of an element differed by 0.01 e in the median, and by about 0.3 e at most, in perchlorates, where our DFT code's match a calculation with all the electrons."}, "notes": ["Sites are numbered by element in the order of the structure's list, and are given only where an element's atoms differ by 0.05 e or more.", "A Bader charge is not an oxidation state: in a salt it's usually smaller, and in an alloy it also counts how the atoms share the space.", "Our own script averages the atoms' charges, and gives any maximum of the density on a bond between two like atoms of a non-metal or metalloid to those atoms.", "Electrons between the atoms, as in an electride, count as an atom's unless the density has a maximum there.", "The remaining notes are on the crystal's structure and ground state.", "r²SCAN can give a metal moments that are too large, or that the real one lacks, and can choose the wrong order."], "structure": {"cell": {"a": 3.573, "c": 17.69}, "sites": [["Sc", "1a", 0, 0, 0], ["Ni", "1c", 0.5, 0.5, 0], ["Ni", "2e", 0, 0.5, 0.5], ["Ni", "2h", 0.5, 0.5, 0.2047], ["Ni", "2h", 0.5, 0.5, 0.402], ["Ni", "4i", 0, 0.5, 0.1078], ["Ni", "4i", 0, 0.5, 0.3036], ["Zn", "2g", 0, 0, 0.2061], ["Zn", "2g", 0, 0, 0.4018]], "relaxed_in": "r²SCAN", "starting_structure": "a calculated one from the Alexandria database"}, "values": {"mean_charges_e": {"Sc": 1.49, "Ni": -0.18, "Zn": 0.31}, "charges_of_unlike_sites_e": {"Ni1": -0.52, "Ni2": -0.11, "Ni3": -0.1, "Ni4": -0.1, "Ni5": -0.29, "Ni6": -0.11}, "mean_basin_volumes_Å3": {"Sc": 9.1, "Ni": 11.7, "Zn": 10.5}}, "ground_state": {"method": "r²SCAN", "program": "our DFT code", "energy_above_hull_meV_per_atom": 36, "magnetic_order": "ferromagnetic"}, "run_times": {"this_property": ["Our DFT code, r²SCAN single point with Bader charges (20 atoms, 968 k-points, spin-polarised): 4.0 min on 16 vCPUs (Intel Xeon)."]}}